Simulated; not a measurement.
{"formula": "Ni6GaTe2", "space_group": "I4mm", "property": "electric field gradients and quadrupole couplings", "method": {"name": "r²SCAN", "program": "our DFT code", "known_error": "In our tests on 74 crystals, 83 quadrupole couplings of various elements lay typically 10% from the measured ones, and within 25% four times in five, though small ones can be far off."}, "notes": ["The gradients are for atoms at rest. Vzz is the tensor's principal value of largest size. A coupling is the size of eQVzz/h, for the isotope's tabulated quadrupole moment Q (Stone, IAEA, INDC(NDS)-0833, 2021). A site's number counts its element's sites in the structure's order.", "Spin–orbit coupling is left out, which can move the gradients at and beside Te. In our tests it moved some heavy elements' by next to nothing, and Bi's in Bi₂Se₃ by over half.", "The gradient at Ni1, Ni2, Ni3 and Ni4 is less sure than the known error says. In our repeats of gradients over 0.3 × 10²¹ V/m² that passed our other checks, our DFT code's and VASP's sizes differed by over a quarter at 17 of 48 sites of Ni and 12 of 44 of Ir, against 4% of all others."], "caution": "Some of these results are doubtful; see the notes after them.", "values": {"sites": {"Ni1": {"Vzz_1e21_V_per_m2": -2.22, "asymmetry": 0.0, "isotope": "61Ni", "quadrupole_coupling_size_MHz": 8.7, "highest_NQR_line_MHz": 4.35}, "Ni2": {"Vzz_1e21_V_per_m2": -3.64, "asymmetry": 0.0, "isotope": "61Ni", "quadrupole_coupling_size_MHz": 14.3, "highest_NQR_line_MHz": 7.13}, "Ni3": {"Vzz_1e21_V_per_m2": -2.53, "asymmetry": 0.97, "isotope": "61Ni", "quadrupole_coupling_size_MHz": 9.91, "highest_NQR_line_MHz": 5.67}, "Ni4": {"Vzz_1e21_V_per_m2": -2.12, "asymmetry": 0.94, "isotope": "61Ni", "quadrupole_coupling_size_MHz": 8.31, "highest_NQR_line_MHz": 4.72}, "Ga": {"Vzz_1e21_V_per_m2": -1.1, "asymmetry": 0.0, "Vzz_axis": "along c", "isotope": "69Ga", "quadrupole_coupling_size_MHz": 4.57, "highest_NQR_line_MHz": 2.28}, "Te1": {"Vzz_1e21_V_per_m2": -1.25, "asymmetry": 0.0}, "Te2": {"Vzz_1e21_V_per_m2": -10.9, "asymmetry": 0.0}}}, "structure": {"cell": {"a": 3.729, "c": 18.628}, "sites": [["Ni", "2a", 0, 0, 0], ["Ni", "2a", 0, 0, 0.3094], ["Ni", "4b", 0, 0.5, 0.0874], ["Ni", "4b", 0, 0.5, 0.4122], ["Ga", "2a", 0, 0, 0.4995], ["Te", "2a", 0, 0, 0.1743], ["Te", "2a", 0, 0, 0.8182]], "relaxed_in": "r²SCAN", "starting_structure": "a calculated one, made by putting other elements into a structure from the Materials Project or the Crystallography Open Database and relaxing it with the learned potential PET-OMat"}, "ground_state": {"method": "r²SCAN", "program": "our DFT code", "energy_above_hull_meV_per_atom": 52, "magnetic_order": "none"}, "notes_on_the_results": {"notes": ["By Löwdin's projections, Ga's p orbital along the axis of Vzz holds 0.95 electrons, and the two across it 0.90 each on average. These counts move charge from anions to cations, so they compare only between sites with like neighbours, and to about 0.03 electron. In our tests an imbalance of under 0.2 electron followed the gradient poorly.", "At Ni1, Ni2, Ni3, Ni4, Te1 and Te2, a coarser mesh of k-points may change the gradient by up to a quarter, or by 0.04 × 10²¹ V/m² where it is small.", "Where the asymmetry is near 1, Vzz's sign and axis say little."]}, "run_times": {"this_property": ["Our DFT code, r²SCAN single point with electric field gradients (9 atoms, 3,125 k-points): 39 s on 16 vCPUs (AMD EPYC).", "Our DFT code, r²SCAN single point with electric field gradients (9 atoms, 1,600 k-points): 46 s on 4 vCPUs (AMD EPYC).", "Our DFT code, r²SCAN single point (9 atoms, 675 k-points): 32 s on 4 vCPUs (AMD EPYC).", "Together these used 16 vCPU-minutes."]}}